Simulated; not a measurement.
{"property": "XPS core-level shifts at a defect", "host": "α-Al₂O₃", "formula": "Al2O3", "space_group": "R-3c", "defect": "Si on a site of Al next to a vacancy of O", "symbol": "Si_Al–v_O(-1)", "charge": -1, "series": ["Core-level shifts of Si in α-Al₂O₃", "Core-level shifts of the host's atoms around a guest on a site of Al next to a vacancy of O in α-Al₂O₃"], "method": "Every value is calculated by DFT, and not measured, in the plane-wave PAW program VASP 6.6.1. The cell has 190 sites, on a lattice from r²SCAN in our DFT code, with one mean-value k-point, a cutoff of 410 eV and the PAW files Al_GW, O and Si_GW. The start is the lowest state of this charge in an earlier search of many sites, shapes and spins, in r²SCAN and HSE06. Its relaxation is in the meta-GGA r²SCAN, as a closed shell. That state's bonds, charges and core levels are used to choose at most three atoms, within 5.5 Å of the defect. On that structure, r²SCAN, the screened hybrid HSE06 and the GGA PBEsol give each one's binding energy as the difference of two total energies (ΔSCF), without and with a whole core hole. Its electron leaves the cell, the valence electrons relax, and the atoms and the other core electrons are held. The hole has no spin, and there is no spin–orbit coupling. Such an energy holds a constant of the PAW file, so only its shift is given, from a reference in the same supercell. Our own code aligns each cell with the perfect one by its far atoms' core levels, and takes out the potential of a charged defect's images, as Kumagai and Oba's point charges (Phys. Rev. B 89, 195205) in the crystal's calculated static permittivity. Bader charges are from critic2, with the smooth valence density summed in the whole density's basins, so they can differ from all-electron ones. The warm-ups start from neutral atoms' density, which in a charged cell draws a harmless warning from VASP's mixer (BRMIX).", "definitions": "A positive shift is to a higher binding energy. It's that between two peaks of one sample, with one Fermi level, in the limit of few defects. A defect that moves the Fermi level also moves all the peaks together, which isn't counted. A charged defect's own potential is counted, with no screening by free carriers or by a nearby defect of the other sign. The initial-state part is from the Kohn–Sham core level in the ground state, and the screening part is the rest, which is negative where the electrons screen the hole better than at the reference. The final state is the one that an SCF with a closed shell reached, and there are no satellites, widths or intensities. Few atoms lie beside a dilute defect, so a shift doesn't show that its peak could be seen. A small v is a vacancy.", "lab_check": "This method missed its lab check, whose mark was a mean miss of 25%. On 36 shifts of a host's atom with one or two known bonds changed, r²SCAN's mean miss was 0.63 eV, or 56% of the measured shifts' mean size (59% in HSE06 and 52% in PBEsol). Of the 34 that were measured at 0.3 eV or more, it gave 33 the right sign and 1 almost no shift, but it gave the smaller shift of Si–H in silicon the wrong sign. All are lines of O, C, Si, Ge or As, so no metal's line was checked, and none was measured at a lone defect in a bulk crystal. They are of the same bond at a surface, at an interface or in a film, where its strain, screening and charge differ. Our shift was too large in 13 of the 14 where our defect was charged (mostly O–H), and too small in 15 of the 22 where it was neutral. On 6 shifts between two forms of a guest, mostly in heavily doped or implanted samples, r²SCAN's mean miss was 2.55 eV (89%), with every sign right. Most of that miss is from two shifts in SiO₂ between forms of opposite charge, which it made about 2.5 times too large.", "known_error": "In our tests in r²SCAN, a cell about twice as large moved 35 shifts at 16 charged defects by a mean 0.02 eV (1.5% of their mean size) and at most 0.08, and 12 shifts at 6 neutral ones by a mean 0.04 eV (6%) and at most 0.15, at a deep defect in silicon. A cutoff of 600 eV with harder PAW files for the light elements moved 20 shifts by a mean 0.01 eV (0.7%). Like atoms' core levels in the perfect cells differ by up to 0.04 eV, and mostly by under 0.01, so a shift of under 0.1 eV means little. Searching 61 defects again, with three times the random moves, found a lower state at 7 of their 183 stable charges (4%).", "notes": ["In our tests on a few gas molecules, the frozen core of this PAW file for Si made Si 2p shifts about 10% larger than all-electron ΔSCF's in PySCF with bonds to F or Cl, and about 20% with bonds to O.", "In our tests on a few gas molecules, the frozen core of this PAW file for Al put two Al 2p shifts a mean 0.15 eV (12%) off all-electron ΔSCF's in PySCF."], "lines": [{"line": "Si 2p", "atom": "Si1", "which": "the defect's own Si", "neighbours_in_r²SCAN": "2 O at 1.84 to 1.87 Å and 1 Al at 2.34 Å", "Bader_charge_in_r²SCAN_e": 0.26, "against": "the line of Si_Al(+1) in the same crystal", "shift_eV": {"r²SCAN": -4.62, "HSE06": -4.47, "PBEsol": -4.19}, "agreement_between_methods": "The three methods agree on the sign. They span 0.43 eV, or 10% of their mean size.", "parts_in_r²SCAN_eV": {"initial_state": -4.07, "screening": -0.55}, "alignment_and_images_included_in_r²SCAN_eV": -0.71, "reference_sites_in_r²SCAN": [{"neighbours": "6 O at 1.76 to 1.87 Å", "Bader_charge_e": 3.21}]}, {"line": "O 1s", "atom": "O3", "which": "the O whose bonds the defect changes most, or one of several such, which is on or near a site of its own, 1.8 Å from the nearest part of the defect", "neighbours_in_r²SCAN": "1 Si at 1.84 Å and 3 Al at 1.86 to 2.14 Å", "Bader_charge_in_r²SCAN_e": -1.68, "against": "the line of O in the perfect crystal", "shift_eV": {"r²SCAN": -0.03, "HSE06": -0.03, "PBEsol": -0.05}, "agreement_between_methods": "The three methods agree that it's within 0.1 eV of zero. They span 0.02 eV.", "parts_in_r²SCAN_eV": {"initial_state": 0.33, "screening": -0.36}, "alignment_and_images_included_in_r²SCAN_eV": -0.35, "reference_sites_in_r²SCAN": [{"neighbours": "4 Al at 1.86 to 1.97 Å", "Bader_charge_e": -1.67}]}, {"line": "Al 2p", "atom": "Al7", "which": "the Al whose bonds the defect changes most, or one of several such, which is on or near a site of its own, 2.0 Å from the nearest part of the defect", "neighbours_in_r²SCAN": "5 O at 1.87 to 2.07 Å and 1 Si at 2.34 Å", "Bader_charge_in_r²SCAN_e": 2.37, "against": "the line of Al in the perfect crystal", "shift_eV": {"r²SCAN": -1.83, "HSE06": -1.79, "PBEsol": -1.71}, "agreement_between_methods": "The three methods agree on the sign. They span 0.12 eV, or 7% of their mean size.", "parts_in_r²SCAN_eV": {"initial_state": -1.35, "screening": -0.48}, "alignment_and_images_included_in_r²SCAN_eV": -0.34, "reference_sites_in_r²SCAN": [{"neighbours": "6 O at 1.86 to 1.97 Å", "Bader_charge_e": 2.51}]}], "structure_in_r²SCAN": {"shape": "One Si lies between the sites, with 2 O at 1.84 to 1.87 Å and 1 Al at 2.34 Å. A 6-fold site of Al is empty, 1.03 Å from the Si. A 4-fold site of O is empty, 1.00 Å from the Si. The two empty sites are 1.86 Å apart.", "largest_force_eV_per_Å": 0.02, "triplet_above_the_closed_shell_at_this_structure_and_k_point_eV": 1.22, "nearest_and_most_shifted_atoms": {"columns": "atom, x, y and z (Å from the defect's middle), Bader charge (e), and initial-state shift (eV; Al 2p, O 1s and Si 2p) from its own site in the perfect crystal, or for one of the defect's own atoms from its reference", "rows": ["Si1 0.226 0.166 0.001 +0.26 -4.07", "O2 1.894 -0.534 -0.462 -1.67 +0.26", "O3 1.032 0.597 1.597 -1.68 +0.33", "O4 -0.423 -2.378 -0.463 -1.63 -1.59", "Al5 -2.064 0.626 -1.761 +2.49 -0.04", "Al6 -2.001 0.397 0.995 +2.44 -0.99", "Al7 0.471 2.095 -1.301 +2.37 -1.35", "O8 1.093 -2.071 1.871 -1.64 -1.46", "O9 -1.275 -0.817 2.048 -1.65 -1.76", "O10 -2.702 1.825 -0.452 -1.68 -0.17", "Al11 0.284 -0.849 2.985 +2.51 -0.75", "O12 -2.799 -0.684 -0.418 -1.70 -0.35", "O13 -1.091 1.976 -2.595 -1.69 -0.26", "Al14 0.336 -3.356 0.904 +2.51 -0.81", "O15 -1.270 -0.838 -2.537 -1.68 -0.13", "O16 -1.296 2.058 1.715 -1.67 -0.30", "Al17 -2.094 -2.215 2.665 +2.50 -0.89"]}, "references": {"Si_Al(+1)": "One Si lies on a 6-fold site of Al, with 6 O at 1.76 to 1.87 Å."}, "primitive_cell_Å": ["-4.7596 0.0000 0.0000", "2.3798 -4.1219 0.0000", "-2.3798 1.3740 4.3321"], "supercell_matrix": [[-2, -3, -1], [0, 2, -1], [3, 0, -1]], "nearest_image_Å": 12.7}, "run_times": ["r²SCAN relaxation in VASP, with core levels and a triplet's single point, 2 runs (189 to 190 atoms): 410 to 442 s each on 16 vCPUs (AMD EPYC).", "r²SCAN relaxation of the perfect cell in VASP, with core levels and Bader charges (190 atoms): 284 s on 16 vCPUs (AMD EPYC).", "r²SCAN single point in VASP, and its Bader charges in critic2, 3 runs (189 to 190 atoms): 192 to 268 s each on 16 vCPUs (AMD EPYC).", "r²SCAN single points without a core hole and with each, in VASP, from a semilocal warm-up, 4 runs (189 to 190 atoms): 301 to 845 s each on 16 vCPUs (AMD EPYC, Intel Xeon).", "HSE06 single point without a core hole, in VASP, from a semilocal warm-up, 3 runs (189 to 190 atoms): 970 to 1,048 s each on 16 vCPUs (AMD EPYC).", "HSE06 single point with a core hole, in VASP, from a semilocal warm-up, 6 runs (189 to 190 atoms): 1,065 to 1,446 s each on 16 vCPUs (AMD EPYC, Intel Xeon).", "PBEsol single points without a core hole and with each, in VASP, from a semilocal warm-up, 4 runs (189 to 190 atoms): 177 to 412 s each on 16 vCPUs (AMD EPYC, Intel Xeon).", "PBEsol single point without a core hole, in VASP, from a semilocal warm-up (190 atoms): 63 s on 16 vCPUs (Intel Xeon)."]}